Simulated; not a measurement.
{"formula": "Hg5TeS4", "space_group": "P3m1", "property": "lattice thermal conductivity", "of": {"temperature_K": 600}, "method": {"name": "the phonons' Boltzmann equation by relaxation times, with three-phonon and isotope scattering but none by electrons, and wave-like tunnelling between branches, on forces from r²SCAN+rVV10", "program": "The DFT code and phono3py 4.13, with our own scripts for the force constants", "known_error": "In our tests near 300 K, some in PBEsol, crystals that were too anharmonic for this method or had imaginary modes came out at 0.3 to 4 times the measured value."}, "notes": ["Te and S are ordered here on sites with like surroundings, over which a real sample may mix them at random. The conductivity is the ordered model's. Scattering by disorder is left out, so the disordered alloy's may be several times lower, above all where it mixes unlike masses.", "An element's sites are numbered in the order in which the structure lists them.", "The supercells' electrons are smeared by 0.2 eV, which weakens any anomaly that comes from the Fermi surface.", "The values leave out spin–orbit coupling."], "caution": "Some of these results are doubtful; see the notes after them.", "structure": {"cell": {"a": 4.249, "c": 34.92}, "sites": [["Hg", "1a", 0, 0, 0], ["Hg", "1a", 0, 0, 0.1915], ["Hg", "1a", 0, 0, 0.3826], ["Hg", "1a", 0, 0, 0.5746], ["Hg", "1a", 0, 0, 0.7882], ["Hg", "1b", "1/3", "2/3", 0.0958], ["Hg", "1b", "1/3", "2/3", 0.2871], ["Hg", "1b", "1/3", "2/3", 0.4782], ["Hg", "1b", "1/3", "2/3", 0.6926], ["Hg", "1b", "1/3", "2/3", 0.9052], ["Te", "1a", 0, 0, 0.6558], ["Te", "1a", 0, 0, 0.8685], ["S", "1a", 0, 0, 0.0732], ["S", "1a", 0, 0, 0.2651], ["S", "1a", 0, 0, 0.4566], ["S", "1b", "1/3", "2/3", 0.1692], ["S", "1b", "1/3", "2/3", 0.3609], ["S", "1b", "1/3", "2/3", 0.5523], ["S", "1b", "1/3", "2/3", 0.7646], ["S", "1b", "1/3", "2/3", 0.9771]], "relaxed_in": "r²SCAN+rVV10", "starting_structure": "a calculated one from the Alexandria database"}, "values": {"conductivity_W_per_m_K": null}, "ground_state": {"method": "r²SCAN+rVV10", "program": "dft", "energy_above_hull_meV_per_atom": 63, "magnetic_order": "none"}, "notes_on_the_results": {"notes": ["The conductivity isn't settled, since the fitted force constants give imaginary phonons, among them one of 16i cm⁻¹ at M (in the Brillouin zone of P3m1), moving the atoms mostly perpendicular to c, with 75% of its kinetic energy on Hg (62% on Hg10 and 10% on Hg5) and 24% on Te (24% on Te2), so the crystal may be unstable at 0 K in this method, though the error from the fit or the k-points can be as large in a soft mode.", "With the imaginary modes simply left out, phono3py gives 0.40 W/(m K) at 600 K, as a mean over directions, with principal values from 0.38 to 0.40. That is by relaxation times and tunnelling, and without four-phonon scattering. It may be far off, and counts as no value. In our test in DFT, five real crystals with modes of up to 110i cm⁻¹ came out at 0.3 to 1.9 times their measured conductivities.", "In r²SCAN+rVV10 the crystal has no gap, or one of under 0.1 eV. Heat that electrons carry, which is most of a good metal's, is left out, and so is their scattering of phonons. In our test, InAs, InSb and black phosphorus, whose calculated gaps are under 0.1 eV, came within 13% of their measured conductivities. Cu, TiC and θ-TaN came within 15% of the lattice's part in published calculations that have that scattering, but W was 4 times as high. Al was about 2 to 3.5 times as high as published even without it. TiN, HfN, TaC and NbC, which were checked for their high values, were 4 to 9 times as high as published lattice parts.", "Its harmonic spectrum, by frozen waves, leaves it unsettled whether any mode is imaginary. The lowest came out at 16i cm⁻¹ at M.", "The remaining notes are on the crystal's structure and ground state.", "The ground state's bands, in r²SCAN+rVV10, touch or overlap only slightly, and that functional can close a real gap."]}, "run_times": {"this_property": ["Drawing of randomly displaced supercells: 2 s on 4 vCPUs (Intel Xeon).", "r²SCAN+rVV10 single point, 74 runs: from 46 s (60 atoms, 16 k-points) to 2.6 min (100 atoms, 12 k-points) on 16 vCPUs (AMD EPYC), summing to 2.0 h.", "phono3py, harmonic phonons, after a fit of force constants to given forces (20 atoms, 363 q-points): 89 s on 16 vCPUs (AMD EPYC).", "phono3py, phonon Boltzmann transport by relaxation times with three-phonon scattering, after a fit of force constants to given forces (20 atoms, 363 q-points): 3.3 min on 16 vCPUs (AMD EPYC).", "Together these used 33 vCPU-hours."]}}